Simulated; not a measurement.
{"formula": "Nb3Si1.5Ga0.5", "space_group": "P4/mbm", "property": "random alloy", "of": {"alloy": "Nb3(Si1-xGax)2", "x": 0.25}, "method": {"name": "r²SCAN on a special quasirandom cell of 60 atoms, at 0 K and without the entropy of mixing", "program": "The DFT code, and icet 4.0 for the arrangement", "known_error": "We have no test on such alloys, and in our tests on eight alloys of two metals, the mixing energy missed the measured or fitted one by 17 meV per atom on average, and by 48 in Cu–Au."}, "notes": ["Neither end member was found to have moments, and the cell was calculated without spin.", "The distances are means over each shared site's 9 nearest atoms.", "The formation energy is relative to bcc Nb, α-Ga and diamond Si."], "values": {"mixing_energy_meV_per_atom": -17.5, "interaction_parameter_eV_per_shared_site": -0.234, "formation_energy_eV_per_atom": -0.658, "density_g_per_cm3": 7.35, "volume_Å3_per_atom": 16.08, "volume_above_vegards_law_percent": -0.1, "mean_nearest_neighbour_distances_Å": {"Nb–Si": 2.66, "Nb–Ga": 2.7, "Si–Si": 2.42, "Si–Ga": 2.44, "Ga–Ga": 2.44}}, "structure": {"cell": {"a": 6.778, "c": 3.5}, "sites": [["Nb", "2a", 0, 0, 0], ["Nb", "4h", 0.1729, 0.6729, 0.5], [{"Si": 0.75, "Ga": 0.25}, "4g", 0.3733, 0.8733, 0]], "relaxed_in": "r²SCAN", "starting_structure": "one between the relaxed Nb3Si2 and Nb3Ga2, both begun in the structure of Nb3Si2, which is a calculated one from the Materials Project"}, "ground_state": {"method": "r²SCAN", "program": "dft", "energy_above_hull_meV_per_atom": 22}, "notes_on_the_results": {"notes": ["Among measured and predicted phases the hull is of Nb5Si3 (I4/mcm), Nb5GaSi2 (I4/mcm) and Nb5Ga13 (Cmmm), and lies 40 meV per atom below the end members in this structure, from which the mixing energy is taken.", "The mixing energy takes the end members on the cell's own k-points, and would be −17.7 meV per atom with them on their usual meshes. In our tests on small cells of metals, the k-points left errors of up to 4 meV per atom in the mixing energy.", "The structure is the supercell's average, in Nb3Si2's symmetry, and the atoms lie up to 0.08 Å from its sites. A learned potential took the relaxation's first steps, and DFT finished it."]}, "run_times": {"this_property": ["r²SCAN single point, 9 runs: from 6 s (10 atoms, 192 k-points, light settings) to 21 s (20 atoms, 96 k-points, spin-polarised, light settings) on 4 vCPUs (AMD EPYC), summing to 1.9 min.", "r²SCAN single point, 2 runs (20 atoms, 96 k-points, spin-polarised, light settings): 9 to 11 s each on 16 vCPUs (AMD EPYC).", "r²SCAN relaxation (10 atoms, 224 k-points, 6 steps): 16 s on 4 vCPUs (AMD EPYC).", "r²SCAN single point with band energies (10 atoms, 256 k-points, bands at 158 k-points): 9 s on 16 vCPUs (AMD EPYC).", "The learned potential PET-MAD, first guess at the structure, which DFT may not use (10 atoms): 9 s on 4 vCPUs (AMD EPYC).", "r²SCAN single point, 5 runs (10 atoms): from 6 s (180 k-points, light settings) to 16 s (504 k-points) on 4 vCPUs (AMD EPYC), summing to 54 s.", "r²SCAN single point, 3 runs: from 26 s (10 atoms, 720 k-points) to 3.0 min (60 atoms, 120 k-points) on 16 vCPUs (AMD EPYC), summing to 4.0 min.", "r²SCAN relaxation (10 atoms, 216 k-points, 5 steps): 14 s on 4 vCPUs (AMD EPYC).", "r²SCAN relaxation, 2 runs: 11 s (10 atoms, 504 k-points, 3 steps) and 2.3 min (60 atoms, 48 k-points, 5 steps) on 16 vCPUs (AMD EPYC).", "r²SCAN single point with band energies (10 atoms, 252 k-points, bands at 148 k-points): 9 s on 16 vCPUs (AMD EPYC).", "The learned potential PET-MAD, relaxations of the shaken end members, with the choice of their supercell (60 atoms): 27 s on 4 vCPUs (Intel Xeon).", "icet and the learned potential PET-MAD, search for a special quasirandom structure, and its relaxation to start DFT from (60 atoms): 26 s on 4 vCPUs (Intel Xeon).", "Together these used 2.2 vCPU-hours.", "Its runs, timed or not, include those on its pure end members."]}}